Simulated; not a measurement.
{"formula": "Sr5Pt2Ga5", "space_group": "C2/m", "property": "electric field gradients and quadrupole couplings", "method": {"name": "r²SCAN", "program": "dft", "known_error": "These runs use's own PAW data, which differ from the ground state's."}, "notes": ["The gradients are for atoms at rest. Vzz is the tensor's principal value of largest size. A coupling is the size of eQVzz/h, for the isotope's tabulated quadrupole moment Q (Stone, IAEA, INDC(NDS)-0833, 2021). A site's number counts its element's sites in the structure's order.", "Spin–orbit coupling is left out, which can move the gradients at and beside Pt. In our tests it moved some heavy elements' by next to nothing, and Bi's in Bi₂Se₃ by over half.", "We haven't compared a gradient at Pt with measurement, so the known error doesn't cover it."], "caution": "Some of these results are doubtful; see the notes after them.", "values": {"sites": {"Sr1": {"Vzz_1e21_V_per_m2": 5.76, "asymmetry": 0.95, "isotope": "87Sr", "quadrupole_coupling_size_MHz": 42.5, "highest_NQR_line_MHz": 6.53}, "Sr2": {"Vzz_1e21_V_per_m2": 5.22, "asymmetry": 1.0, "isotope": "87Sr", "quadrupole_coupling_size_MHz": 38.5, "highest_NQR_line_MHz": 5.87}, "Sr3": {"Vzz_1e21_V_per_m2": -5.39, "asymmetry": 0.47, "isotope": "87Sr", "quadrupole_coupling_size_MHz": 39.8, "highest_NQR_line_MHz": 6.51}, "Pt": {"Vzz_1e21_V_per_m2": 23.3, "asymmetry": 0.55, "Vzz_axis": "at 86° to its shortest bond (to Ga)"}, "Ga1": {"Vzz_1e21_V_per_m2": -1.25, "asymmetry": 0.34, "isotope": "69Ga", "quadrupole_coupling_size_MHz": 5.17, "highest_NQR_line_MHz": 2.63}, "Ga2": {"Vzz_1e21_V_per_m2": -9.75, "asymmetry": 0.6, "isotope": "69Ga", "quadrupole_coupling_size_MHz": 40.3, "highest_NQR_line_MHz": 21.3}, "Ga3": {"Vzz_1e21_V_per_m2": -11.9, "asymmetry": 0.29, "isotope": "69Ga", "quadrupole_coupling_size_MHz": 49.2, "highest_NQR_line_MHz": 24.9}}}, "structure": {"cell": {"a": 16.204, "b": 4.344, "c": 12.075, "beta": 128.38}, "sites": [["Sr", "2a", 0, 0, 0], ["Sr", "4i", 0.3072, 0, 0.4225], ["Sr", "4i", 0.3724, 0, 0.175], ["Pt", "4i", 0.3925, 0, 0.7384], ["Ga", "2c", 0, 0, 0.5], ["Ga", "4i", 0.0622, 0, 0.316], ["Ga", "4i", 0.2929, 0, 0.8362]], "relaxed_in": "r²SCAN", "starting_structure": "a calculated one from the Alexandria database"}, "ground_state": {"method": "r²SCAN", "program": "dft", "energy_above_hull_meV_per_atom": 120, "magnetic_order": "none"}, "notes_on_the_results": {"notes": ["By Löwdin's projections in the DFT code, Pt's d orbitals hold 9.04 electrons, and dxy + dx²−y² − (dxz + dyz)/2 − dz² is −0.11, with z along the axis of Vzz. These counts move charge from anions to cations, so they compare only between sites with like neighbours, and to about 0.03 electron. A positive imbalance makes Vzz more positive, but uneven p orbitals, which aren't counted, often outweigh it.", "The gradient at Pt is what is left of large parts that cancel.", "At Sr1, Sr2, Sr3, Ga1, Ga2 and Ga3, a coarser mesh of k-points may change the gradient by up to a quarter, or by 0.04 × 10²¹ V/m² where it is small.", "Where the asymmetry is near 1, Vzz's sign and axis say little."]}, "run_times": {"this_property": ["r²SCAN single point with electric field gradients (12 atoms, 648 k-points): 69 s on 16 vCPUs (Intel Xeon).", "r²SCAN single point with electric field gradients on a coarser k-mesh as a check (12 atoms, 300 k-points): 54 s on 4 vCPUs (Intel Xeon).", "r²SCAN single point (12 atoms, 300 k-points): 29 s on 16 vCPUs (AMD EPYC).", "Together these used 30 vCPU-minutes."]}}